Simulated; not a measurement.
{"film": "amorphous silicon oxycarbide with 9% C and no H", "guest": "Bi", "method": "Plane-wave PAW DFT in our DFT code, at Γ, in fixed periodic cells with one added atom of the guest. Many starts were proposed by a learned potential, and r²SCAN found every structure here, with a cutoff of 330 eV, coarse grids and a held total spin. Energies are single points at those structures, with a free spin and the program's search for lower electronic states, in r²SCAN, r²SCAN+rVV10 and PBEsol at 570 eV, and in HSE06 and DD-PBE0 at 510 eV. (The cutoffs are smooth, and the program's warnings quote their upper ends, 10% higher.) Another method may prefer another site, spin or path than r²SCAN's. DD-PBE0 is PBE0 with 1/ε∞ of exact exchange, here 0.39. A full shell with a wide gap was tested for a magnetic state only in r²SCAN. There is no spin–orbit coupling, and no thermal or zero-point term. A cell's highest filled and lowest empty Kohn–Sham levels are given where they lie at the guest, shifted for its images, which can put them outside the gap.", "cells": "The film is modelled by 5 periodic cells, with no surface, which were chosen from 12 for a low energy and a wide gap. Each was built from chosen groups, with no dangling bond, by Wooten, Winer and Weaire's bond switching on our own rough springs, at a chosen 2.3 g/cm³, so its chemistry is assumed, and a deposited film has more defects. The learned potential PET-MAD-S 1.6 then relaxed each, with or without a brief anneal, and kept whichever of 50 or more local disturbances lowered it, and r²SCAN+rVV10 relaxed it to zero stress. This record uses 3 of them.", "check_against_measurements": "We found no measured energy of solution or charge level to check these against. Ten ions' bonds in silica, two silicate glasses and As₂Se₃ were a mean of 3.7% from those in X-ray absorption, and mostly too long, which missed our mark of 3%. The measured ions have compensating charges nearby, which these lack, and six are in a glass of another composition.", "known_errors": "Cells scatter by a median 0.14 eV, and in 10 trials another seed's first search moved the stablest energy by a mean of 0.15 eV (each about 6% of a typical one), and at worst by 0.65 eV. In cells four times as large, 9 energies at charge +1 moved by a mean of 0.02 eV (about 1%), 16 at +2 by 0.10 eV (2%), and 10 at higher charges by 0.25 eV (5%), and at worst by 0.53 eV. About a tenth of charged sites have a potential that is centred away from the guest, and can be further off. VASP's r²SCAN, at the same structures, differed from 21 energies of solution by a mean of 0.04 eV (1.5%). A search twice as hard found a site over 0.1 eV lower for 16 of 81 charges, and ended that much higher for 3. Real films have rarer and deeper sites, and other defects, than a few small cells do, and their density may differ.", "film_alone": {"atoms_in_a_cell": {"Si": 42, "C": 10, "O": 64}, "density_g_per_cm3": 2.38, "r²SCAN_permittivity_at_Γ_as_a_median_of_three_cells": {"static": 4.67, "optical": 2.57}, "gap_at_Γ_eV": {"r²SCAN": 5.34, "r²SCAN+rVV10": 5.29, "PBEsol": 4.69, "HSE06": 6.15, "DD-PBE0": 8.11}}, "definitions": "An energy of solution is that of moving one atom from its own crystal (rhombohedral Bi, relaxed in each semilocal method on a dense mesh), or from the vacuum, to the lowest site found in a cell. Any electrons go to or from the middle of that method's gap. A real contact sets another Fermi level, and each eV higher adds the charge × 1 eV, so a negative energy needn't mean that the metal dissolves. A charge is the whole cell's, and needn't be the guest's oxidation state. Its images are corrected by Kumagai and Oba's scheme. Charges from −1 to +3 were tried. A learned potential relaxed over 100 starts in a cell, in its voids and its bonds, and at each charge r²SCAN relaxed the lowest few and some others. In cell 2 r²SCAN also started from low sites found there for Sb. The guest replaces no atom, so a slow reaction with the film could end lower. A charge has values only if r²SCAN leaves no loose electron, hole or spin in the film in at least half of the cells, though the film's own bonds may take up or give a pair of electrons. A level under 0 or over the gap lies in a band. Two of the film's atoms count as bonded up to 0.33 Å over their covalent radii's sum, unless both are Si, Ge, B or P and they share two or more N, O or C neighbours. A bond is listed as broken or made only if their distance also changes by over 0.5 Å, and a metal's contacts with metals, Si or Ge aren't listed.", "stablest_charge_at_mid-gap": {"r²SCAN": "0", "r²SCAN+rVV10": "0", "PBEsol": "0", "HSE06": "0", "DD-PBE0": "0"}, "its_mean_energy_of_solution_eV": {"from_its_crystal": {"r²SCAN": 1.69, "r²SCAN+rVV10": 1.58, "PBEsol": 1.95}, "from_the_free_atom": {"r²SCAN": -0.59, "r²SCAN+rVV10": -0.96, "PBEsol": -0.95, "HSE06": -0.46, "DD-PBE0": -0.4}}, "references'_moments_μB": {"the_free_atom": 3.0}, "mean_charge_levels_over_the_valence_edge_eV": {"r²SCAN": {"+3/+2": 0.14, "+2/+1": 1.49, "+1/0": 1.97, "0/−1": 3.39}, "r²SCAN+rVV10": {"+3/+2": 0.14, "+2/+1": 1.49, "+1/0": 1.99, "0/−1": 3.38}, "PBEsol": {"+3/+2": 0.19, "+2/+1": 1.28, "+1/0": 1.85, "0/−1": 3.35}, "HSE06": {"+3/+2": 0.72, "+2/+1": 2.03, "+1/0": 2.53, "0/−1": 4.07}, "DD-PBE0": {"+3/+2": 1.66, "+2/+1": 3.1, "+1/0": 3.56, "0/−1": 5.17}}, "methods_agree_on": {"the_stablest_charge": true, "the_sign_from_its_crystal": true, "the_sign_from_the_free_atom": true}, "by_charge": {"−1": {"mean_from_its_crystal_eV": {"r²SCAN": 2.41, "r²SCAN+rVV10": 2.32, "PBEsol": 2.95}, "mean_from_the_free_atom_eV": {"r²SCAN": 0.13, "r²SCAN+rVV10": -0.22, "PBEsol": 0.05, "HSE06": 0.53, "DD-PBE0": 0.72}, "r²SCAN_lowest_sites": {"cell 1": {"from_its_crystal_eV": 2.83, "charge_correction_in_that_eV": 0.21, "film's_bonds_changed": {"broken": {"Si–C": 1}}, "neighbours_Å": "Si 2.66", "guest's_Bader_charge_e": 0.2, "cell's_moment_μB": 2.0, "guest's_Hirshfeld_moment_μB": 1.5, "highest_filled_level": {"over_the_film's_valence_edge_eV": 3.56, "share_on_the_guest": 0.62}, "lowest_empty_level": {"over_the_film's_valence_edge_eV": 4.78, "share_on_the_guest": 0.64}, "atoms_within_3.6_Å_of_the_guest_xyz": "Si -2.47 -0.80 0.59; O 0.75 -2.56 -1.12; O -1.25 2.29 1.43; O -1.39 2.22 -1.89; O -2.13 -1.78 1.85; O 2.23 -0.64 -2.51"}, "cell 2": {"from_its_crystal_eV": 2.05, "charge_correction_in_that_eV": 0.18, "film's_bonds_changed": {"broken": {"Si–C": 1}}, "neighbours_Å": "Si 2.66", "guest's_Bader_charge_e": 0.17, "cell's_moment_μB": 2.0, "guest's_Hirshfeld_moment_μB": 1.72, "lowest_empty_level": {"over_the_film's_valence_edge_eV": 4.37, "share_on_the_guest": 0.77}, "atoms_within_3.6_Å_of_the_guest_xyz": "Si -0.14 0.39 -2.63; O -1.68 0.92 -2.87; O 3.15 -1.47 -0.89"}, "cell 3": {"from_its_crystal_eV": 2.34, "charge_correction_in_that_eV": 0.31, "film's_bonds_changed": {"broken": {"Si–O": 1}, "made": {"Si–O": 1}}, "neighbours_Å": "Si 2.64", "guest's_Bader_charge_e": 0.11, "cell's_moment_μB": 2.0, "guest's_Hirshfeld_moment_μB": 1.74, "highest_filled_level": {"over_the_film's_valence_edge_eV": 2.72, "share_on_the_guest": 0.82}, "lowest_empty_level": {"over_the_film's_valence_edge_eV": 4.75, "share_on_the_guest": 0.74}, "atoms_within_3.6_Å_of_the_guest_xyz": "Si 1.43 2.21 -0.14; O -1.26 -2.94 1.18; O 0.52 3.45 0.35; O 1.92 2.40 -1.70; O 2.81 2.09 0.74"}}}, "0": {"mean_from_its_crystal_eV": {"r²SCAN": 1.69, "r²SCAN+rVV10": 1.58, "PBEsol": 1.95}, "mean_from_the_free_atom_eV": {"r²SCAN": -0.59, "r²SCAN+rVV10": -0.96, "PBEsol": -0.95, "HSE06": -0.46, "DD-PBE0": -0.4}, "r²SCAN_lowest_sites": {"cell 1": {"from_its_crystal_eV": 1.66, "film's_bonds_changed": {"broken": {"Si–O": 1}}, "neighbours_Å": "O 2.13, Si 2.67", "guest's_Bader_charge_e": 0.78, "cell's_moment_μB": 1.0, "guest's_Hirshfeld_moment_μB": 0.79, "highest_filled_level": {"over_the_film's_valence_edge_eV": 2.16, "share_on_the_guest": 0.69}, "lowest_empty_level": {"over_the_film's_valence_edge_eV": 3.85, "share_on_the_guest": 0.66}, "atoms_within_3.6_Å_of_the_guest_xyz": "O 1.21 1.59 0.73; Si -1.58 0.56 2.08; O -1.25 2.32 -1.71; Si 1.99 1.30 2.12; O -1.19 -0.66 3.11; O 2.88 -0.05 1.98; O -3.14 0.31 1.71"}, "cell 2": {"from_its_crystal_eV": 2.04, "film's_bonds_changed": {"broken": {"Si–O": 1}}, "neighbours_Å": "O 2.08, Si 2.70", "guest's_Bader_charge_e": 0.82, "cell's_moment_μB": 1.0, "guest's_Hirshfeld_moment_μB": 0.81, "highest_filled_level": {"over_the_film's_valence_edge_eV": 2.02, "share_on_the_guest": 0.71}, "lowest_empty_level": {"over_the_film's_valence_edge_eV": 3.72, "share_on_the_guest": 0.67}, "atoms_within_3.6_Å_of_the_guest_xyz": "O -0.83 1.69 0.88; Si -0.64 0.49 -2.57; O 0.93 0.22 -3.10; Si -2.02 2.63 0.39; O 1.72 2.78 -1.36"}, "cell 3": {"from_its_crystal_eV": 1.37, "film's_bonds_changed": {"broken": {"Si–O": 4}, "made": {"Si–O": 3}}, "neighbours_Å": "O 2.12, Si 2.70", "guest's_Bader_charge_e": 0.83, "cell's_moment_μB": 1.0, "guest's_Hirshfeld_moment_μB": 0.8, "highest_filled_level": {"over_the_film's_valence_edge_eV": 1.95, "share_on_the_guest": 0.71}, "lowest_empty_level": {"over_the_film's_valence_edge_eV": 3.66, "share_on_the_guest": 0.67}, "atoms_within_3.6_Å_of_the_guest_xyz": "O 2.11 0.13 -0.18; Si -0.20 1.19 -2.42; O 1.30 0.73 -2.86; O 0.46 3.20 -0.25; O -2.10 2.59 0.55; Si 3.18 0.91 0.70; O -1.49 0.45 -3.10"}}}, "+1": {"mean_from_its_crystal_eV": {"r²SCAN": 2.39, "r²SCAN+rVV10": 2.23, "PBEsol": 2.45}, "mean_from_the_free_atom_eV": {"r²SCAN": 0.11, "r²SCAN+rVV10": -0.31, "PBEsol": -0.45, "HSE06": 0.08, "DD-PBE0": 0.1}, "r²SCAN_lowest_sites": {"cell 1": {"from_its_crystal_eV": 2.48, "charge_correction_in_that_eV": 0.37, "film's_bonds_changed": {"broken": {"Si–O": 1}}, "neighbours_Å": "O 2.05, O 2.43, Si 2.74", "guest's_Bader_charge_e": 1.3, "cell's_moment_μB": 0, "highest_filled_level": {"over_the_film's_valence_edge_eV": -0.32, "share_on_the_guest": 0.32}, "lowest_empty_level": {"over_the_film's_valence_edge_eV": 2.21, "share_on_the_guest": 0.62}, "atoms_within_3.6_Å_of_the_guest_xyz": "O 1.42 1.16 0.91; O -1.04 1.71 -1.37; Si -1.49 0.21 2.29; Si 2.18 0.85 2.33; Si -1.91 1.02 -2.65; O -3.00 -0.07 1.84; O -2.19 2.69 0.63; O -1.05 -1.09 3.20"}, "cell 2": {"from_its_crystal_eV": 2.84, "charge_correction_in_that_eV": 0.36, "film's_bonds_changed": "none", "neighbours_Å": "O 2.30", "guest's_Bader_charge_e": 0.84, "cell's_moment_μB": 2.0, "guest's_Hirshfeld_moment_μB": 1.76, "highest_filled_level": {"over_the_film's_valence_edge_eV": 0.39, "share_on_the_guest": 0.79}, "lowest_empty_level": {"over_the_film's_valence_edge_eV": 2.48, "share_on_the_guest": 0.69}, "atoms_within_3.6_Å_of_the_guest_xyz": "O 0.63 -0.54 2.14; O 2.74 -1.46 1.10; O -2.84 -1.48 1.19; O -0.87 1.39 3.05; Si -0.14 0.05 3.53; Si 2.23 -1.00 2.57"}, "cell 3": {"from_its_crystal_eV": 1.85, "charge_correction_in_that_eV": 0.35, "film's_bonds_changed": {"broken": {"Si–C": 2}}, "neighbours_Å": "C 2.27, C 2.42, O 2.45, O 2.61, O 2.61", "guest's_Bader_charge_e": 1.53, "cell's_moment_μB": 0, "lowest_empty_level": {"over_the_film's_valence_edge_eV": 3.3, "share_on_the_guest": 0.49}, "atoms_within_3.6_Å_of_the_guest_xyz": "C -0.02 2.05 0.98; C -2.39 -0.14 0.35; O 1.42 -0.84 1.81; O -0.89 -2.15 1.18; O -1.43 1.66 -1.41; Si -2.54 0.38 -1.42; O 1.64 -2.56 -0.23; Si -1.34 2.76 -0.14; O -1.83 -0.80 -2.39; Si -2.52 -1.84 1.00; Si 2.00 -2.32 1.33; O 2.56 2.17 -0.32; Si -0.46 1.87 2.78; Si 1.64 2.83 0.88"}}}, "+2": {"mean_from_its_crystal_eV": {"r²SCAN": 3.57, "r²SCAN+rVV10": 3.39, "PBEsol": 3.52}, "mean_from_the_free_atom_eV": {"r²SCAN": 1.29, "r²SCAN+rVV10": 0.84, "PBEsol": 0.62, "HSE06": 1.12, "DD-PBE0": 1.05}, "r²SCAN_lowest_sites": {"cell 1": {"from_its_crystal_eV": 3.98, "charge_correction_in_that_eV": 1.33, "film's_bonds_changed": "none", "neighbours_Å": "O 2.31, O 2.37, O 2.51", "guest's_Bader_charge_e": 1.53, "cell's_moment_μB": 1.0, "guest's_Hirshfeld_moment_μB": 0.76, "highest_filled_level": {"over_the_film's_valence_edge_eV": -0.0, "share_on_the_guest": 0.66}, "lowest_empty_level": {"over_the_film's_valence_edge_eV": 1.78, "share_on_the_guest": 0.65}, "atoms_within_3.6_Å_of_the_guest_xyz": "O 0.94 1.67 -1.29; O 2.08 -0.68 0.90; O -2.06 -1.41 -0.27; O 1.16 -2.71 -0.18; O -2.69 0.99 -0.75; O -1.33 -0.04 -2.67; O 2.13 -0.42 -2.23; Si 1.67 1.07 -2.68; Si -3.32 -0.38 -0.08; O 2.62 1.82 1.18; O -0.25 3.41 0.06; Si 2.59 -2.23 0.43; Si 3.20 0.37 1.54"}, "cell 2": {"from_its_crystal_eV": 3.69, "charge_correction_in_that_eV": 1.02, "film's_bonds_changed": {"broken": {"Si–O": 2}, "made": {"Si–O": 1}}, "neighbours_Å": "O 2.04, O 2.33", "guest's_Bader_charge_e": 1.44, "cell's_moment_μB": 1.0, "guest's_Hirshfeld_moment_μB": 0.86, "highest_filled_level": {"over_the_film's_valence_edge_eV": -0.01, "share_on_the_guest": 0.77}, "lowest_empty_level": {"over_the_film's_valence_edge_eV": 1.91, "share_on_the_guest": 0.78}, "atoms_within_3.6_Å_of_the_guest_xyz": "O -0.90 0.11 -1.83; O 1.36 -1.57 -1.05; O 1.46 -2.00 1.39; Si 1.95 -2.72 0.03; Si -0.53 0.11 -3.41; Si 1.53 -1.65 -2.73; O 1.05 -0.30 -3.39"}, "cell 3": {"from_its_crystal_eV": 3.03, "charge_correction_in_that_eV": 0.99, "film's_bonds_changed": {"broken": {"Si–C": 1}, "made": {"Si–O": 1}}, "neighbours_Å": "O 2.32, C 2.34", "guest's_Bader_charge_e": 1.19, "cell's_moment_μB": 1.0, "guest's_Hirshfeld_moment_μB": 0.78, "highest_filled_level": {"over_the_film's_valence_edge_eV": 0.11, "share_on_the_guest": 0.69}, "lowest_empty_level": {"over_the_film's_valence_edge_eV": 1.83, "share_on_the_guest": 0.63}, "atoms_within_3.6_Å_of_the_guest_xyz": "O -1.11 0.86 -1.85; C -1.58 -1.43 -0.97; Si -2.58 0.00 -1.54; O 0.85 -2.23 -1.87; O 1.14 -0.03 -3.11; Si -0.76 -2.29 -2.34; Si -0.41 0.41 -3.39; Si -2.42 -2.53 0.17; O 2.00 2.42 -1.57; O -2.92 0.86 1.84"}}}, "+3": {"mean_from_its_crystal_eV": {"r²SCAN": 6.09, "r²SCAN+rVV10": 5.89, "PBEsol": 5.67}, "mean_from_the_free_atom_eV": {"r²SCAN": 3.81, "r²SCAN+rVV10": 3.34, "PBEsol": 2.77, "HSE06": 3.48, "DD-PBE0": 3.44}, "r²SCAN_lowest_sites": {"cell 1": {"from_its_crystal_eV": 6.38, "charge_correction_in_that_eV": 2.9, "film's_bonds_changed": {"broken": {"Si–O": 1}, "made": {"Si–O": 1}}, "neighbours_Å": "O 2.00, O 2.31, O 2.37", "guest's_Bader_charge_e": 2.08, "cell's_moment_μB": 0, "lowest_empty_level": {"over_the_film's_valence_edge_eV": 0.5, "share_on_the_guest": 0.59}, "atoms_within_3.6_Å_of_the_guest_xyz": "O 0.71 1.84 -0.33; O 0.02 0.21 2.30; O 2.09 -0.07 1.11; O 1.04 -1.20 -2.39; O -2.54 1.45 0.68; Si 1.56 -0.23 2.69; Si 0.00 3.29 -0.03; O 3.15 -1.36 -0.82; O -1.13 -2.60 -2.20"}, "cell 2": {"from_its_crystal_eV": 6.44, "charge_correction_in_that_eV": 2.54, "film's_bonds_changed": {"broken": {"Si–O": 2}, "made": {"Si–O": 1}}, "neighbours_Å": "O 2.01, O 2.38, O 2.48, O 2.49, O 2.57", "guest's_Bader_charge_e": 2.07, "cell's_moment_μB": 0, "lowest_empty_level": {"over_the_film's_valence_edge_eV": 0.8, "share_on_the_guest": 0.61}, "atoms_within_3.6_Å_of_the_guest_xyz": "O 0.16 1.82 -0.82; O -0.82 -1.48 -1.66; O -2.22 0.44 -1.02; O 2.42 0.60 0.13; O 1.67 -0.66 -1.83; O 2.19 -1.84 1.16; Si 2.68 0.62 -1.51; Si -2.26 -0.78 -2.15; O 0.47 -3.22 -0.21; Si 0.60 2.21 -2.36; Si 3.04 -0.45 1.26; O -0.22 1.21 -3.31; Si -0.19 -3.09 -1.70"}, "cell 3": {"from_its_crystal_eV": 5.46, "charge_correction_in_that_eV": 2.49, "film's_bonds_changed": {"broken": {"Si–C": 1}, "made": {"Si–O": 1}}, "neighbours_Å": "C 2.24, O 2.27, O 2.33", "guest's_Bader_charge_e": 1.76, "cell's_moment_μB": 0, "lowest_empty_level": {"over_the_film's_valence_edge_eV": 0.47, "share_on_the_guest": 0.59}, "atoms_within_3.6_Å_of_the_guest_xyz": "C -1.84 -1.10 -0.66; O -1.28 1.18 -1.47; O 0.62 -1.74 -1.42; O 0.90 0.34 -2.62; Si -1.04 -1.95 -2.06; Si -2.81 0.38 -1.20; Si 1.71 -1.10 -2.51; Si -0.63 0.79 -3.07; Si -2.64 -2.20 0.52; O 1.81 2.79 -1.23"}}}}, "run_times": ["the guest's starting places, by geometry alone, 3 runs: 11 to 13 s each on 4 vCPUs (AMD EPYC 9755).", "relaxations with a learned potential, and not DFT, 30 runs (117 atoms): 3 to 25 s each on one shared H100.", "relaxations at each charge, in r²SCAN at the searches' cutoff, in our DFT code, 3 runs (117 atoms): 159 to 204 s each on one H100.", "single points in r²SCAN, then r²SCAN+rVV10, then PBEsol, with the search for lower states, in our DFT code, 18 runs (116 to 117 atoms): 46 to 782 s each on 8 vCPUs (AMD EPYC, AMD EPYC 9755).", "single points in HSE06, then DD-PBE0, with the search for lower states, in our DFT code, 3 runs (116 atoms): 15 to 24 s each on one H200.", "relaxations of the film with the guest taken out, in r²SCAN at the searches' cutoff, in our DFT code, 4 runs (116 atoms): 242 to 667 s each on 4 vCPUs (AMD EPYC 9755).", "single points in HSE06, then DD-PBE0, with the search for lower states, in our DFT code, 15 runs (117 atoms): 16 to 44 s each on one H100.", "relaxations at each charge, in r²SCAN at the searches' cutoff, in our DFT code, 5 runs (117 atoms): 99 to 518 s each on 4 vCPUs (AMD EPYC 9755).", "single points in r²SCAN, with the search for lower states, in our DFT code, 2 runs (116 atoms): 134 to 396 s each on 8 vCPUs (AMD EPYC 9755).", "the free atom in r²SCAN, in our DFT code (1 atoms): 50 s on 8 vCPUs (AMD EPYC).", "the free atom in r²SCAN+rVV10, in our DFT code (1 atoms): 84 s on 8 vCPUs (AMD EPYC).", "the free atom in PBEsol, in our DFT code (1 atoms): 26 s on 8 vCPUs (AMD EPYC).", "the free atom in HSE06, in our DFT code (1 atoms): 40 s on 8 vCPUs (AMD EPYC).", "the free atom in DD-PBE0, in our DFT code (1 atoms): 40 s on 8 vCPUs (AMD EPYC 9755).", "the guest's own crystal, relaxed in r²SCAN, in our DFT code (2 atoms): 26 s on 8 vCPUs (AMD EPYC).", "the guest's own crystal, relaxed in r²SCAN+rVV10, in our DFT code (2 atoms): 35 s on 8 vCPUs (AMD EPYC).", "the guest's own crystal, relaxed in PBEsol, in our DFT code (2 atoms): 16 s on 8 vCPUs (AMD EPYC)."]}